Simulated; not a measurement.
{"formula": "C24H32N10NiO10", "space_group": "P-1", "property": "orbital make-up of the electronic states", "method": {"name": "r²SCAN+rVV10, with Löwdin's projections of the states", "program": "our DFT code", "known_error": "In our tests on 61 crystals, our DFT code and VASP agreed within 0.05 eV on a centre and 1 point on a share nine times in ten, but another choice of orbitals often changes a share by 10 to 60% of itself, and typically moves a centre by 0.1 eV, or by 0.3 for an early metal's d and 0.7 for a metal's p."}, "notes": ["Our DFT code projects the states on free atoms' orbitals, made orthogonal by Löwdin's method, and our own script averages over energy, so counts and shares are approximate.", "A shell's centre is the mean energy of the middle 80% of its filled states, over all its element's atoms, and its marks are the means around their 10% and 90% points. Its count includes its share of the bonds, so a formally empty shell has one too.", "Energies are from the valence-band top, and states are counted down to −12 eV. A shell may have gaps between its marks, so its centre is a mean and needn't be a level. Weight in a distant band can pull a mark far out, and the centre too.", "The shares of the highest filled and the lowest empty state are means over any states that are degenerate with them. Those within 0.3 eV can differ, since a flatter band nearby can outweigh that state.", "The rest of the states lies in shells that aren't named, such as most elements' outer s, or in no orbital, as between the atoms. Most metals' empty p shells aren't projected on, so their neighbours' counts and shares take in part of that weight.", "The remaining notes are on the crystal's structure and ground state.", "Without a U, the gap in r²SCAN+rVV10 of a compound with moments on an open d shell can be several times too narrow.", "r²SCAN+rVV10 can choose the wrong magnetic order, or give one to a crystal that really has none."], "caution": "Some of these results are doubtful; see the notes after them.", "values": {"filled_shells": {"Ni 3d": {"electrons_per_atom": 8.3, "centre_eV": -1.47, "lower_mark_eV": -4.4, "upper_mark_eV": -0.4}, "C 2p": {"electrons_per_atom": 2.6, "centre_eV": -5.63, "lower_mark_eV": -10.6, "upper_mark_eV": -1.4}, "O 2p": {"electrons_per_atom": 4.9, "centre_eV": -4.21, "lower_mark_eV": -8.2, "upper_mark_eV": -1.7}, "N 2p": {"electrons_per_atom": 3.6, "centre_eV": -5.42, "lower_mark_eV": -10.7, "upper_mark_eV": -1.8}, "H 1s": {"electrons_per_atom": 0.6, "centre_eV": -7.28, "lower_mark_eV": -10.8, "upper_mark_eV": -4.4}}, "shares_within_0.3_eV_of_the_valence_band_top_percent": {"C 2p": 62, "N 2p": 20, "Ni 3d": 14, "O 2p": 1, "the rest": 3}, "shares_within_0.3_eV_of_the_conduction_band_bottom_percent": {"C 2p": 63, "N 2p": 20, "O 2p": 13, "H 1s": 1, "the rest": 4}, "shares_of_the_highest_filled_state_percent": {"C 2p": 68, "Ni 3d": 16, "N 2p": 15, "the rest": 1}, "shares_of_the_lowest_empty_state_percent": {"C 2p": 62, "N 2p": 18, "O 2p": 15, "H 1s": 1, "the rest": 4}, "other_spins_edge_below_the_valence_band_top_eV": 0.07, "other_spins_edge_above_the_conduction_band_bottom_eV": 0.0, "top_and_bottom_have_opposite_spins": false}, "structure": {"cell": {"a": 8.615, "b": 9.222, "c": 9.736, "alpha": 104.45, "beta": 101.37, "gamma": 107.07}, "sites": [["Ni", "1a", 0, 0, 0], ["C", "2i", 0.0662, 0.5176, 0.3505], ["C", "2i", 0.1174, 0.581, 0.7319], ["C", "2i", 0.1402, 0.6761, 0.3575], ["C", "2i", 0.1658, 0.4518, 0.4265], ["C", "2i", 0.1924, 0.3827, 0.0586], ["C", "2i", 0.2828, 0.8415, 0.099], ["C", "2i", 0.3103, 0.7597, 0.4357], ["C", "2i", 0.3334, 0.5449, 0.5035], ["C", "2i", 0.3336, 0.2344, 0.105], ["C", "2i", 0.3578, 0.0905, 0.1156], ["C", "2i", 0.3613, 0.4774, 0.1054], ["C", "2i", 0.4563, 0.9081, 0.158], ["O", "2i", 0.028, 0.9568, 0.7843], ["O", "2i", 0.1694, 0.7269, 0.7416], ["O", "2i", 0.2077, 0.5111, 0.7848], ["O", "2i", 0.2364, 0.2114, 0.7162], ["O", "2i", 0.2514, 0.1104, 0.4279], ["N", "2i", 0.1758, 0.2311, 0.059], ["N", "2i", 0.2218, 0.9561, 0.0728], ["N", "2i", 0.4071, 0.6958, 0.5071], ["N", "2i", 0.4491, 0.3812, 0.1343], ["N", "2i", 0.5013, 0.0662, 0.1672], ["H", "2i", 0.0822, 0.0752, 0.2933], ["H", "2i", 0.0688, 0.8667, 0.7631], ["H", "2i", 0.0681, 0.7348, 0.3028], ["H", "2i", 0.0839, 0.4147, 0.0242], ["H", "2i", 0.1132, 0.3311, 0.4292], ["H", "2i", 0.1611, 0.1312, 0.7464], ["H", "2i", 0.2008, 0.719, 0.0737], ["H", "2i", 0.2395, 0.1415, 0.5282], ["H", "2i", 0.2091, 0.3084, 0.743], ["H", "2i", 0.3704, 0.8829, 0.441], ["H", "2i", 0.3669, 0.1809, 0.4372], ["H", "2i", 0.3757, 0.8492, 0.7968], ["H", "2i", 0.4116, 0.4967, 0.5662], ["H", "2i", 0.4266, 0.6013, 0.1194], ["H", "2i", 0.4187, 0.5859, 0.835], ["H", "2i", 0.4499, 0.1409, 0.8055]], "relaxed_in": "r²SCAN+rVV10", "starting_structure": "a measured one from the Crystallography Open Database"}, "ground_state": {"method": "r²SCAN+rVV10", "program": "our DFT code", "energy_above_hull_meV_per_atom": 153, "magnetic_order": "ferromagnetic", "kind_of_order_is_decided_in_this_method": false}, "notes_on_the_results": {"notes": ["What a shell has below the lowest energy that is counted, as in the 2s bands of N, O and F, is left out, so its count can be short. That limit may run through a band here, so the marks and centres of C 2p, N 2p and H 1s may depend on it.", "The remaining notes are on the crystal's structure and ground state.", "Its volume ends 7% smaller than in the measured structure from which it began. The calculation leaves out thermal and zero-point expansion.", "The magnetic order is undecided, since the lowest states are too close to rank with confidence. The spins lie 8.6 Å or more apart and hardly couple, so they would be paramagnetic at all but the lowest temperatures."]}, "run_times": {"this_property": ["Our DFT code, r²SCAN+rVV10 single point with density of states (77 atoms, 36 k-points, 294-point k-mesh for the density of states, spin-polarised): 5.7 min on 16 vCPUs (Intel Xeon)."]}}